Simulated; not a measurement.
{"formula": "Fe3Ni2Ir4", "space_group": "C2/m", "property": "magnetic ground state among collinear orders", "method": {"name": "r²SCAN", "program": "dft", "known_error": "On metals of V to Ni other than oxides and halides in our tests, it told rightly whether a magnet has a net moment or is an antiferromagnet in 82 of 96, made strong magnets' net moments 14% too large on average, and gave moments to 13 of 22 that have no magnetic order. Its competing phases and elements may have used any of our builds. Put on one zero, their energies agreed within 0.13 meV per atom in nine of ten, but about one magnetic run in fifty ended in another state."}, "notes": ["The moments are spins alone, and a site's is that within a sphere whose radius is about 0.4 of its atom's shortest bond.", "A label such as Fe1 counts that element's sites, in the structure's order.", "The values with spin–orbit coupling rest on a further run, with no atom moved and the spins started along c. All the others leave it out.", "r²SCAN puts the magnetic metals Cr, Fe and Co too low in energy beside many of their compounds, so one that has been made can seem unstable, most of all where that element is among its competing phases.", "Plain r²SCAN's moments in the antiferromagnetic metals that we tested were about right where the measured ones are large, but 1 to 2 μB too high where those are about 2 μB or less. Plain r²SCAN also gives moments, small or large, to many metals that have no magnetic order."], "caution": "Some of these results are doubtful; see the notes after them.", "structure": {"cell": {"a": 13.576, "b": 2.69, "c": 7, "beta": 115.26}, "sites": [["Fe", "2a", 0, 0, 0], ["Fe", "4i", 0.1464, 0, 0.671], ["Ni", "4i", 0.3308, 0, 0.0086], ["Ir", "4i", 0.1893, 0, 0.3239], ["Ir", "4i", 0.4809, 0, 0.6722]], "relaxed_in": "r²SCAN", "starting_structure": "a calculated one from the Alexandria database"}, "values": {"magnetic_order": "antiferromagnetic", "kind_of_order_is_decided_in_this_method": true, "net_moment_μB_per_formula_unit": 0.0, "site_moments_μB": {"Fe1": [3.03, -3.03], "Fe2": [3.03, -3.03], "Ni": [0.8, -0.8], "Ir1": [0.14, -0.14], "Ir2": [0.1, -0.1]}, "with_spin_orbit": {"sizes_of_spin_moments_μB": {"Fe": 3.02, "Ni": 0.79}}, "without_it_on_the_same_k_points": {"sizes_of_spin_moments_μB": {"Fe": 3.02, "Ni": 0.8}}, "list_of_orders": [{"order": "the ground state's order (spins opposed in none of the Fe1–Fe1 pairs at 2.69 Å, none of the Fe1–Fe2 pairs at 3.58 Å, all of the Fe2–Fe2 pairs at 3.68 Å and none at 4.45 Å)", "energy_meV_per_magnetic_atom": -11.3}, {"order": "parallel spins", "energy_meV_per_magnetic_atom": 0}, {"order": "spins opposed in none of the Fe1–Fe1 pairs at 2.69 Å, none of the Fe1–Fe2 pairs at 3.58 Å, none of the Fe2–Fe2 pairs at 3.68 Å and all at 4.45 Å", "energy_meV_per_magnetic_atom": 13.0}, {"order": "spins opposed in all of the Fe1–Fe1 pairs at 2.69 Å, none of the Fe1–Fe2 pairs at 3.58 Å, none of the Fe2–Fe2 pairs at 3.68 Å and half at 4.45 Å", "energy_meV_per_magnetic_atom": 40}]}, "ground_state": {"method": "r²SCAN", "program": "dft", "energy_above_hull_meV_per_atom": 102}, "notes_on_the_results": {"notes": ["By their coarse meshes of k-points, the list's energies can be several meV off.", "Spins are parallel out to 3.63 Å, and opposed in all of the Fe2–Fe2 pairs at 3.66 Å and in none of the Fe2–Ni pairs at 3.75 Å. The spins form (001) layers 2.2 Å apart, three up and three down.", "This is the lowest state found from 15 collinear starts. The list's distances and energies, per Fe or Ni atom, are from rougher runs with fewer k-points, on the structure relaxed from parallel spins. With the two compared states relaxed and with the full k-points, this state lies 14.5 meV per Fe or Ni atom below parallel spins. The list leaves out further states, from +14.1 up."]}}